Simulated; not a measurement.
{"formula": "Ti4Pt5Zn", "space_group": "P4/mmm", "property": "magnetic ground state among collinear orders", "method": {"name": "r²SCAN", "program": "dft", "known_error": "On metals with no moment on V to Ni or in an f shell in our tests, it told rightly whether a magnet has a net moment or is an antiferromagnet in 4 of 7, gave moments to 7 of 18 that have no magnetic order, and made weak magnets' moments several times too large. Its competing phases and elements may have used any of our builds. Put on one zero, their energies agreed within 0.13 meV per atom in nine of ten, but about one magnetic run in fifty ended in another state."}, "notes": ["The moments are spins alone, and a site's is that within a sphere whose radius is about 0.4 of its atom's shortest bond.", "A label such as Ti1 counts that element's sites, in the structure's order.", "The values with spin–orbit coupling rest on a further run, with no atom moved and the spins started along c. All the others leave it out.", "r²SCAN can give a metal moments that are too large, or that the real one lacks, and can choose the wrong order."], "caution": "Some of these results are doubtful; see the notes after them.", "values": {"magnetic_order": "antiferromagnetic", "kind_of_order_is_decided_in_this_method": false, "net_moment_μB_per_formula_unit": 0.0, "site_moments_μB": {"Ti1": [0.62, -0.62], "Ti2": [0.6, -0.6]}, "with_spin_orbit": {"sizes_of_spin_moments_μB": {"Ti": 0.57}}, "without_it_on_the_same_k_points": {"sizes_of_spin_moments_μB": {"Ti": 0.57}}, "list_of_orders": [{"order": "the ground state's order (spins opposed in all of the Ti1–Ti2 pairs at 3.88 Å, all of the Ti1–Ti1 pairs at 3.88 Å and none of the Ti2–Ti2 pairs at 7.37 Å)", "energy_meV_per_magnetic_atom": -9.2}, {"order": "spins opposed in all of the Ti1–Ti2 pairs at 3.88 Å, all of the Ti1–Ti1 pairs at 3.88 Å and all of the Ti2–Ti2 pairs at 7.37 Å", "energy_meV_per_magnetic_atom": -8.6}, {"order": "spins opposed in all of the Ti1–Ti2 pairs at 3.88 Å, none of the Ti1–Ti1 pairs at 3.88 Å and all of the Ti2–Ti2 pairs at 7.37 Å", "energy_meV_per_magnetic_atom": -5.9}, {"order": "parallel spins", "energy_meV_per_magnetic_atom": 0}]}, "structure": {"cell": {"a": 2.825, "c": 18.946}, "sites": [["Ti", "2g", 0, 0, 0.1022], ["Ti", "2g", 0, 0, 0.3061], ["Pt", "1c", 0.5, 0.5, 0], ["Pt", "2h", 0.5, 0.5, 0.2038], ["Pt", "2h", 0.5, 0.5, 0.4049], ["Zn", "1b", 0, 0, 0.5]], "relaxed_in": "r²SCAN", "starting_structure": "a calculated one from the Alexandria database"}, "ground_state": {"method": "r²SCAN", "program": "dft", "energy_above_hull_meV_per_atom": 27}, "notes_on_the_results": {"notes": ["By their coarse meshes of k-points, the list's energies can be several meV off.", "The magnetic order is undecided, since the lowest states are too close to rank with confidence. One of them has a net moment of 1.4 μB per formula unit, and the values are for another. Spins are parallel out to 2.83 Å, and opposed in all of the Ti1–Ti2 pairs at 3.86 Å and in all of the Ti1–Ti1 pairs at 3.87 Å.", "This is the lowest state found from 27 collinear starts. The list's distances and energies, per Ti, are from rougher runs with fewer k-points, on the structure relaxed from parallel spins. With the two compared states relaxed and with the full k-points, this state lies 8.4 meV per Ti below parallel spins. The list leaves out further states, from −4.9 up."]}}